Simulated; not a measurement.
{"formula": "PbGaCl3", "space_group": "C2/m", "property": "effective masses", "method": {"name": "r²SCAN+rVV10 without spin–orbit coupling or phonons, as the bare bands' conductivity masses, averaged over each edge's carriers at 300 K", "program": "The DFT code and BoltzTraP2 26.3.1", "known_error": "Without spin–orbit coupling, masses in compounds of Tl, Pb, Bi, Po or At can be far off, and in our tests on two lead chalcogenides were about four times the measured ones or more."}, "notes": ["The layers lie in the ab plane.", "A carrier's mass is the harmonic mean over directions.", "The distance to the next band is the least at one k-point, among the states within 0.1 eV of the edge.", "Spin–orbit coupling on its heavy atoms can change the masses markedly.", "Coordinates of k are in the reciprocal axes of the conventional cell.", "The remaining notes are on the crystal's structure and ground state.", "Without spin–orbit coupling, the gap in r²SCAN+rVV10 of a halide of Tl or Pb is typically about 10% too narrow.", "With spin–orbit coupling a gap in r²SCAN+rVV10 is usually too narrow, so it needn't be nearer the real one than the gap without."], "structure": {"cell": {"a": 16.855, "b": 4.346, "c": 9.234, "beta": 120.73}, "sites": [["Pb", "4i", 0.1565, 0, 0.0654], ["Ga", "4i", 0.3887, 0, 0.5582], ["Cl", "4i", 0.0368, 0, 0.2175], ["Cl", "4i", 0.2693, 0, 0.6772], ["Cl", "4i", 0.3478, 0, 0.1472]], "relaxed_in": "r²SCAN+rVV10", "starting_structure": "a calculated one from the Alexandria database"}, "values": {"electron_mass_mₑ": 0.73, "electron_masses_by_direction_mₑ": {"along b": 0.43, "at 15° from a": 0.72, "at 15° from the normal to the ab plane": 2.6}, "electron_mass_within_layers_mₑ": 0.55, "electron_density_of_states_mass_mₑ": 1.1, "effective_density_of_conduction_states_at_300_K_per_cm3": 2.8e+19, "conduction_bottom_at": "zone-boundary point k = (0, 0, 0.5)", "distance_to_the_next_conduction_band_eV": 0.22, "hole_mass_mₑ": 2.9, "hole_masses_by_direction_mₑ": {"at 25° from the normal to the ab plane": 1.6, "at 5° from [10−1]": 4.4, "along b": 6.2}, "hole_mass_within_layers_mₑ": 4.3, "hole_density_of_states_mass_mₑ": 3.7, "effective_density_of_valence_states_at_300_K_per_cm3": 1.8e+20, "valence_top_at": "Γ", "distance_to_the_next_valence_band_eV": 0.25}, "ground_state": {"method": "r²SCAN+rVV10", "program": "dft", "energy_above_hull_meV_per_atom": 106, "magnetic_order": "none"}, "run_times": {"this_property": ["r²SCAN+rVV10 single point with band energies, 5 runs (10 atoms, 40 k-points): from 7 s (bands at 58 k-points) to 23 s (bands at 320 k-points) on 16 vCPUs, summing to 76 s.", "r²SCAN+rVV10 single point with band energies (10 atoms, 40 k-points, bands at 33 k-points): 18 s on 4 vCPUs (Intel Xeon).", "BoltzTraP2, band interpolation and Boltzmann transport (10 atoms, 4 bands, 603 irreducible k-points): 22 s on 4 vCPUs (AMD EPYC).", "Together these used 23 vCPU-minutes."]}}